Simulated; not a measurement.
{"formula": "CaCoO(AsO4)", "space_group": "P2_12_12_1", "property": "orbital make-up of the electronic states", "method": {"name": "r²SCAN+U (U = 2.3 eV on Co), with Löwdin's projections of the states", "program": "our DFT code", "known_error": "In our tests on eleven compounds of Cr to Ni, VASP's U, which acts on other orbitals than our DFT code's, gave the d states 1 to 9 points more of the valence edge, in one made the lowest empty state another band's, and moved the d states' centre up by up to 0.4 eV and the anion's p down by up to 0.6 in the five where those were compared, while another choice of orbitals often changes a share by 10 to 60% of itself."}, "notes": ["Our DFT code projects the states on free atoms' orbitals, made orthogonal by Löwdin's method, and our own script averages over energy, so counts and shares are approximate.", "A shell's centre is the mean energy of the middle 80% of its filled states, over all its element's atoms, and its marks are the means around their 10% and 90% points. Its count includes its share of the bonds, so a formally empty shell has one too.", "What a shell has below the lowest energy that is counted, as in the 2s bands of N, O and F, is left out, so its count can be short.", "Energies are from the valence-band top, and states are counted down to −12 eV, or −17 for As 4s. A shell may have gaps between its marks, so its centre is a mean and needn't be a level. Weight in a distant band can pull a mark far out, and the centre too.", "The U lowers the filled states of the shell that it acts on and raises the empty ones, so these figures depend on its size.", "The shares of the highest filled and the lowest empty state are means over any states that are degenerate with them. Those within 0.3 eV can differ, since a flatter band nearby can outweigh that state.", "The rest of the states lies in shells that aren't named, such as most elements' outer s, or in no orbital, as between the atoms. Most metals' empty p shells aren't projected on, so their neighbours' counts and shares take in part of that weight.", "The empty d shell of Ca is projected on for the shares, and not for the counts.", "The d shell of Ca is wide enough to take in part of the neighbours' states, so its weight in the filled states can be too high.", "The remaining notes are on the crystal's structure and ground state.", "In our tests on oxides, the gap in r²SCAN with a U missed measured ones by 0.5 eV on average, and was about as often too wide as too narrow.", "r²SCAN+U can choose the wrong magnetic order, or give one to a crystal that really has none."], "caution": "The crystal's structure or ground state is in some doubt; see the notes after the results.", "structure": {"cell": {"a": 5.807, "b": 7.59, "c": 8.901}, "sites": [["Ca", "4a", 0.0246, 0.1479, 0.1643], ["Co", "4a", 0.2453, 0.2609, 0.5053], ["As", "4a", 0.0181, 0.6093, 0.6905], ["O", "4a", 0.0065, 0.137, 0.427], ["O", "4a", 0.0105, 0.9324, 0.9267], ["O", "4a", 0.0897, 0.7751, 0.5748], ["O", "4a", 0.2376, 0.1357, 0.7202], ["O", "4a", 0.2526, 0.4126, 0.307]], "relaxed_in": "r²SCAN+U (U = 2.3 eV on Co)", "starting_structure": "a calculated one from the Alexandria database"}, "values": {"filled_shells": {"Co 3d": {"electrons_per_atom": 6.8, "centre_eV": -4.54, "lower_mark_eV": -6.7, "upper_mark_eV": -1.2}, "As 4s": {"electrons_per_atom": 0.5, "centre_eV": -8.98, "lower_mark_eV": -9.3, "upper_mark_eV": -6.9}, "As 4p": {"electrons_per_atom": 1.2, "centre_eV": -5.23, "lower_mark_eV": -6.5, "upper_mark_eV": -3.2}, "O 2p": {"electrons_per_atom": 5.1, "centre_eV": -2.93, "lower_mark_eV": -6.2, "upper_mark_eV": -1.1}}, "shares_within_0.3_eV_of_the_valence_band_top_percent": {"O 2p": 66, "Co 3d": 27, "Ca 3d": 1, "As 4p": 1, "the rest": 5}, "shares_within_0.3_eV_of_the_conduction_band_bottom_percent": {"Co 3d": 77, "O 2p": 20, "Ca 3d": 1, "the rest": 2}, "shares_of_the_highest_filled_state_percent": {"O 2p": 71, "Co 3d": 22, "Ca 3d": 1, "As 4p": 1, "the rest": 5}, "shares_of_the_lowest_empty_state_percent": {"Co 3d": 80, "O 2p": 18, "the rest": 1}}, "ground_state": {"method": "r²SCAN+U", "program": "our DFT code", "energy_above_hull_meV_per_atom": 47, "magnetic_order": "antiferromagnetic", "kind_of_order_is_decided_in_this_method": false}, "notes_on_the_results": {"notes": ["The remaining notes are on the crystal's structure and ground state.", "The electrons with a U may settle in several states, and this is the lowest that a search found in this cell.", "In r²SCAN+U, a start with all its Co switched from high to low spin relaxes to about 374 meV per switched Co above the ground state.", "In r²SCAN+U, a second search of the magnetic orders, which began from 1.8 μB on at least one Co, ends 6.6 meV per atom above the ground state. The balance between spin states depends strongly on the U, so the real crystal may be in another.", "A state with lower spins lies too close for these few starts to rule it out, so the kind of order isn't decided.", "Its competing phases had fewer starts in their searches, so one with Co may have a lower state too, which would raise the energy above the hull."]}, "run_times": {"this_property": ["Our DFT code, r²SCAN+U single point with density of states, 2 runs (32 atoms, 60 k-points, 560-point k-mesh for the density of states, spin-polarised): 9.1 to 47 min each on 16 vCPUs (Intel Xeon).", "Of these, the runs added for the analysis of the shells (methods run: r²SCAN+U) used 2.4 vCPU-hours.", "Of these, the runs added for the analysis of the band edges (methods run: r²SCAN+U) used 12 vCPU-hours.", "A calculation may also rest on runs that weren't added for it."]}}